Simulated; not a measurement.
{"formula": "Ti2AuAl3", "space_group": "R-3m", "property": "relaxed structure and formation energy", "method": {"name": "r²SCAN", "program": "our DFT code", "known_error": "On alloys and other crystals with few anions or none in our tests, it missed measured formation enthalpies by 0.05 eV per atom and volumes by 1.5% on average. Its competing phases and elements may have used any of our builds. Put on one zero, their energies agreed within 0.13 meV per atom in nine of ten, but about one magnetic run in fifty ended in another state."}, "notes": ["A learned potential took the relaxation's first steps, and DFT finished it. No distortion of lower symmetry was looked for, except any that an order of spins or orbitals brings, so the crystal may be unstable against one.", "The values with spin–orbit coupling rest on a further run, with no atom moved and the spins started along c. All the others leave it out. In our tests on six compounds, our DFT code and VASP differed by 0.01 eV per atom on average in the coupling's effect on the formation energy.", "The hull is built from a list of measured and predicted phases of these elements, in the same method. Most of those were relaxed by a learned potential and then loosely by DFT, which in a few left the potential's cell as it was.", "In our tests the cohesive energies of 22 transition metals missed by 0.4 eV per atom on average, and a compound carries its elements' errors in proportion.", "The states at the Fermi level are averaged over about 0.1 eV.", "The formation energy is relative to ω-Ti (lower in r²SCAN than its usual form), fcc Au and fcc Al.", "r²SCAN can give a metal moments that are too large, or that the real one lacks, and can choose the wrong order."], "caution": "Some of these results are doubtful; see the notes after them.", "values": {"formation_energy_eV_per_atom": -0.495, "energy_above_hull_meV_per_atom": 18, "cohesive_energy_eV_per_atom": 4.42, "band_gap_eV": 0.0, "states_at_fermi_level_per_eV_per_atom": 0.67, "unenhanced_sommerfeld_coefficient_mJ_per_K2_per_mol_of_atoms": 1.58, "density_g_per_cm3": 6.42, "volume_Å3_per_atom": 16.11, "magnetic_order": "ferromagnetic", "kind_of_order_is_decided_in_this_method": false, "net_moment_μB_per_formula_unit": 1.56, "formation_energy_with_spin_orbit_eV_per_atom": -0.513, "band_gap_with_spin_orbit_eV": 0.0, "states_at_fermi_level_with_spin_orbit_per_eV_per_atom": 0.65, "dimensions_of_bonding": 3, "is_polar": false, "nearest_neighbours_Å": {"Au–Al": 2.55, "Ti–Al": 3.0}, "neighbours": {"Ti": "9 Al (6 at 3.00 and 3 at 3.03 Å), 4 Ti (1 at 3.01 and 3 at 3.20 Å) and 3 Au at 3.05 Å", "Au": "6 Al at 2.55 Å and 6 Ti at 3.05 Å [icosahedron]", "Al": "2 Au at 2.55 Å, 4 Al at 2.60 Å and 6 Ti (4 at 3.00 and 2 at 3.03 Å) [icosahedron]"}, "lowest_mixture_of_other_formulas": [{"formula": "TiAl2", "space_group": "I4_1/amd", "share_of_atoms": 0.5, "formation_energy_eV_per_atom": -0.471, "structure_is_from": "the Materials Project"}, {"formula": "TiAuAl", "space_group": "P6_3/mmc", "share_of_atoms": 0.5, "formation_energy_eV_per_atom": -0.555, "structure_is_from": "the Materials Project"}], "energy_above_that_mixture_meV_per_atom": 18}, "structure": {"cell": {"a": 5.195, "c": 12.407}, "sites": [["Ti", "6c", 0, 0, 0.3786], ["Au", "3a", 0, 0, 0], ["Al", "9d", 0.5, 0, 0.5]], "relaxed_in": "r²SCAN", "before_relaxation": {"source": "a guess, made by putting other elements into another crystal's structure, and relaxing or resizing it with learned potentials", "space_group": "R-3m", "cell": {"a": 5.187, "c": 12.362}, "sites": [["Ti", "6c", 0, 0, 0.3766], ["Au", "3a", 0, 0, 0], ["Al", "9d", 0.5, 0, 0.5]]}}, "notes_on_the_results": {"notes": ["Another structure of this formula, one from Alexandria in space group P6_3/mmc, lies 18 meV per atom below the crystal. That structure has a formation energy of −0.513 eV per atom and 16.1 Å³ per atom, and is listed with 12 atoms in its primitive cell. On its own mesh of k-points, that structure's gap is zero in r²SCAN.", "The relaxed crystal is itself among the listed phases, one built by analogy with a form of Hf₂AuAl₃.", "The magnetic order is undecided, since the lowest states are too close to rank with confidence."]}, "run_times": {"relaxation_and_ground_state": ["The learned potential PET-MAD, first guess at the structure, which DFT may not use (6 atoms): 11 s on 4 vCPUs (AMD EPYC).", "Our DFT code, r²SCAN single point, 7 runs: from 7 s (6 atoms, 98 k-points, spin-polarised) to 22 s (6 atoms, 1,024 k-points, spin-polarised) on 4 vCPUs (AMD EPYC), summing to 78 s.", "Our DFT code, r²SCAN single point, 7 runs (spin-polarised): from 9 s (12 atoms, 200 k-points, light settings) to 38 s (24 atoms, 256 k-points) on 16 vCPUs (AMD EPYC), summing to 2.0 min.", "Our DFT code, r²SCAN relaxation, 4 runs (spin-polarised, 5 steps): from 10 s (6 atoms, 432 k-points) to 32 s (24 atoms, 108 k-points) on 16 vCPUs (AMD EPYC), summing to 95 s.", "Our DFT code, r²SCAN single point, 2 runs (spin-polarised, light settings): 22 s (12 atoms, 200 k-points) and 68 s (6 atoms, 7×7×7 k-mesh) on 4 vCPUs (AMD EPYC).", "Our DFT code, r²SCAN single point with band energies (6 atoms, 1,024 k-points, bands at 247 k-points, spin-polarised): 10 s on 16 vCPUs (AMD EPYC).", "Our DFT code, r²SCAN single point with density of states (6 atoms, 6×6×6 k-mesh, 12×12×12 k-mesh for the density of states, spin-polarised): 11 s on 16 vCPUs (AMD EPYC).", "Our DFT code, r²SCAN+SOC single point with density of states (6 atoms, 6×6×6 k-mesh, 12×12×12 k-mesh for the density of states): 18 s on 16 vCPUs (AMD EPYC).", "Together these used 80 vCPU-minutes."]}}